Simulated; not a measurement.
{"formula": "Rb3Sr2TaO6", "space_group": "C2/m", "property": "band gap", "method": {"name": "HSE06, without phonons or spin–orbit coupling, but for the values that name the coupling", "program": "dft"}, "notes": ["HSE06's band edges were sought on its k-mesh, at points where the ground state's bands lie at or near their edges, and where its own levels pointed to a narrower gap. So a place that symmetry doesn't fix is usually taken from those bands, and is only rough.", "The change that spin–orbit coupling makes to the gap is from HSE06 made self-consistent with it.", "Coordinates of k are in the reciprocal axes of the conventional cell."], "values": {"band_gap_eV": 4.85, "gap_type": "indirect, but nearly direct", "valence_top_at": "near k = (0.11, 0, 0.28)", "conduction_bottom_at": "Γ", "least_direct_gap_eV": 4.86, "least_direct_gap_at": "Γ", "band_gap_with_spin_orbit_eV": 4.85, "least_direct_gap_with_spin_orbit_eV": 4.86}, "structure": {"cell": {"a": 6.142, "b": 10.628, "c": 6.719, "beta": 107.67}, "sites": [["Rb", "2a", 0, 0, 0], ["Rb", "4g", 0, 0.333, 0], ["Sr", "4h", 0, 0.1667, 0.5], ["Ta", "2d", 0, 0.5, 0.5], ["O", "4i", 0.2853, 0, 0.679], ["O", "8j", 0.1965, 0.3628, 0.6773]], "relaxed_in": "r²SCAN", "starting_structure": "a calculated one from the Alexandria database"}, "ground_state": {"method": "r²SCAN", "program": "dft", "energy_above_hull_meV_per_atom": 21, "band_gap_eV": 3.93, "band_gap_with_spin_orbit_eV": 3.94, "magnetic_order": "none"}, "notes_on_the_results": {"on_the_method": {"known_error": "In our tests on 35 oxides of early transition metals to which it gave over 4 eV, HSE06's gap was always wider than the measured one, mostly an edge of absorption, by 1.0 eV on average."}}, "run_times": {"this_property": ["HSE06 single point with band energies, 2 runs (12 atoms, 3×3×3 k-mesh): 11 s (bands at 1 k-point) and 26 s (bands at 8 k-points) on 16 vCPUs (Intel Xeon).", "HSE06+SOC single point with band energies (12 atoms, 3×3×3 k-mesh, bands at 1 k-point): 69 s on 16 vCPUs (Intel Xeon).", "Together these used 28 vCPU-minutes."]}}